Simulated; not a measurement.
{"material": "amorphous Ti₈₅Bi₁₅ oxide", "nominal_atomic_percent": {"Bi": 5.13, "O": 65.81, "Ti": 29.06}, "how_its_cells_were_made": "The learned potential PET-MAD-S 1.6 cooled 6 melts of about 100 atoms (starting temperature 3100 to 3200 K) at 68 to 71 K/ps, with its pressure corrected to DFT's, to 45% of their starting temperature, and then to 300 K in a few ps. VASP, in r²SCAN+rVV10 without spin, then relaxed each glass's atoms and volume at 0 K. Springs kept the hot anions from pairing. So fast a quench leaves more disorder than a real glass has, and the composition may really crystallise or unmix.", "cell": "Number 3 of 6. One cell's values scatter about the glass's.", "atoms_in_the_cell": {"Bi": 6, "O": 67, "Ti": 29}, "structure": {"method": "A learned potential's quench, last relaxed in r²SCAN+rVV10 by our DFT code.", "cubic_cell_side_angstrom": 10.851, "positions_angstrom": {"Bi": [[4.82, 8.59, 9.36], [9.23, 0.58, 8.46], [1.66, 7.03, 0.14], [5.55, 2.79, 5.02], [7.0, 6.34, 7.69], [5.76, 0.65, 1.24]], "O": [[8.29, 4.2, 6.5], [8.7, 3.22, 4.09], [6.33, 8.51, 7.6], [4.98, 6.25, 8.55], [4.74, 1.82, 6.86], [0.29, 0.8, 4.96], [4.73, 4.87, 5.32], [4.09, 2.62, 9.56], [8.03, 6.69, 0.68], [5.99, 4.46, 0.34], [0.24, 4.51, 7.89], [6.9, 6.41, 5.47], [9.23, 0.89, 2.5], [0.52, 6.94, 2.52], [8.11, 3.31, 1.07], [0.43, 7.42, 8.5], [4.37, 0.23, 8.79], [0.63, 8.93, 6.55], [3.65, 0.59, 0.39], [8.68, 7.58, 8.91], [7.11, 0.59, 7.82], [3.69, 2.43, 4.21], [6.3, 7.79, 2.91], [10.24, 2.37, 6.97], [2.6, 8.89, 1.19], [6.58, 1.75, 10.23], [2.2, 5.26, 4.17], [2.54, 0.23, 5.33], [3.29, 9.28, 7.25], [5.44, 7.23, 0.32], [5.31, 10.36, 5.74], [8.54, 0.76, 5.18], [1.82, 3.26, 5.86], [10.38, 7.91, 0.35], [2.19, 1.26, 7.86], [10.25, 5.42, 4.43], [5.16, 5.16, 2.65], [4.31, 9.83, 2.86], [6.39, 9.61, 0.37], [9.23, 6.68, 6.4], [10.62, 2.29, 0.87], [10.12, 9.34, 4.07], [6.1, 2.63, 2.78], [2.5, 6.55, 6.55], [1.23, 0.41, 10.66], [6.1, 3.67, 8.57], [10.16, 4.55, 1.88], [3.44, 5.21, 10.47], [3.05, 4.24, 7.73], [2.78, 7.9, 9.32], [3.3, 6.69, 1.96], [9.1, 10.84, 10.52], [1.99, 0.95, 2.69], [0.34, 9.98, 1.76], [4.5, 7.74, 4.43], [8.86, 9.53, 7.15], [7.45, 5.31, 3.42], [6.71, 10.66, 3.14], [1.52, 2.9, 9.71], [8.56, 8.95, 2.14], [7.42, 9.19, 4.94], [0.3, 2.88, 3.69], [8.84, 2.62, 9.16], [10.84, 5.38, 10.38], [1.77, 4.4, 1.58], [8.41, 4.99, 9.32], [1.88, 8.79, 3.94]], "Ti": [[2.23, 10.67, 1.28], [8.47, 10.4, 3.75], [6.73, 4.12, 2.12], [2.7, 1.36, 9.68], [3.28, 8.27, 2.95], [10.32, 8.45, 2.22], [7.01, 8.13, 1.28], [4.36, 4.54, 9.0], [7.37, 3.48, 10.17], [7.07, 9.87, 6.68], [5.72, 6.3, 4.1], [5.64, 9.41, 4.15], [9.34, 6.6, 10.31], [9.84, 2.08, 5.18], [5.54, 1.7, 8.59], [1.46, 3.14, 7.66], [0.7, 5.21, 3.11], [0.84, 9.83, 4.99], [9.62, 2.94, 2.45], [2.01, 7.91, 7.57], [0.66, 3.88, 0.34], [8.58, 5.29, 4.98], [9.39, 3.96, 7.95], [3.64, 0.16, 6.79], [9.87, 7.95, 7.41], [10.24, 0.48, 0.89], [1.99, 1.83, 4.27], [4.58, 5.79, 0.96], [2.91, 4.94, 5.76]]}}, "density": {"method": "The volume that VASP's r²SCAN+rVV10 gave after the learned potential's quench.", "known_error": "It was 4% from the measured density (root mean square) in 45 oxide glasses and dense films.", "g_per_cm3": 4.83}, "thermal_conductivity": {"method": "Calculated by the harmonic theory of Allen and Feldman, in r²SCAN+rVV10 without spin, by our plane-wave PAW DFT code. That relaxed the cell's atoms again at its volume, to 0.003 eV/Å, and found its force constants by perturbation theory, at 500 eV and Γ. They were interpolated to 4×4×4 wavevectors, with the long-ranged forces of the Born charges. A mode's diffusivity sums its couplings to the others by the heat flux, and we gave that sum's delta function a Gaussian's standard deviation of 1.1 meV, which is four spacings of the lower half of the modes. The modes have Bose–Einstein statistics, and the structure is frozen at every temperature. Anharmonicity, the long free paths of sound waves, any electrons' heat and a film's interfaces are left out.", "known_error": "It usually reads low, and it failed its check on films. For about 55 bulk oxide glasses at room temperature, it gave a median 0.8 of the measured value, and 0.65 to 1.1 for eight in ten. About a quarter of those were measured as diffusivities, which we multiplied by our own heat capacities. For 19 oxide and nitride films the median was 0.8 too, but that range was 0.5 to 1.6, and it predicted the changes between one laboratory's films no better than assuming none. In–Zn and In–Ga–Zn oxides read 0.45 to 0.75, and no oxide of Hf or Zr could be checked. Other temperatures are nearly unchecked, and the cold values can be much lower still, as Si₃N₄'s was at 100 K.", "cautions": ["Some of these results are doubtful; see the notes after them."], "at_300_k_w_per_m_k": 0.994, "along_x_y_and_z_at_300_k_w_per_m_k": [1.02, 0.941, 1.02], "by_temperature_w_per_m_k": {"100 K": 0.452, "150 K": 0.66, "200 K": 0.81, "250 K": 0.917, "300 K": 0.994, "400 K": 1.09, "500 K": 1.14, "600 K": 1.18}, "notes_on_the_results": {"cautions": ["In this cell, some interpolated modes away from Γ are imaginary, and are left out."]}}, "dielectric_response": {"method": "Perturbation theory in r²SCAN+rVV10 by our DFT code, on a shifted 2×2×2 mesh, with the ions' part from the harmonic modes at Γ. One soft mode can dominate that part in a cell.", "known_error": "These weren't themselves checked against measurements. In 356 oxide cells both constants were a median 2% above those of a method in VASP, whose static constant erred by about 25% against measured oxides. That one was 1.6 to 1.8 times too high for five of nine films with much La or Zr, and only 0.4 to 0.6 of the four highest measured constants, those of Nb₂O₅, SrTa₂O₆, LaLuO₃ and a bismuth borate.", "electronic_dielectric_constant": 5.46, "static_dielectric_constant": 68.9, "mean_born_charges_e": {"Bi": 4.76, "O": -2.7, "Ti": 5.25}}, "run_times": ["r²SCAN+rVV10 relaxation, perturbation theory with a field and Allen–Feldman sums in our DFT code (102 atoms): 594 s on 16 vCPUs (AMD EPYC)."]}